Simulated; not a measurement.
{"formula": "Rb2Re3Se6", "space_group": "C2/c", "property": "band gap", "method": {"name": "HSE06, without phonons or spin–orbit coupling, but for the values that name the coupling", "program": "dft", "known_error": "In our tests on 150 semiconductors to which it gave 1 to 4 eV, HSE06 missed the measured gap by 0.3 eV on average, and was up to about 1 eV too narrow in ionic ones."}, "notes": ["The change that spin–orbit coupling makes to the gap is from HSE06 made self-consistent with it.", "In our tests on 16 gaps under 4 eV, HSE06 with the coupling was 0.2 eV narrower than measured on average, and it can be 1 eV narrower in an ionic crystal.", "Coordinates of k are in the reciprocal axes of the conventional cell."], "values": {"band_gap_eV": 1.84, "gap_type": "direct", "valence_top_at": "zone-boundary point k = (1, 0, 0)", "conduction_bottom_at": "zone-boundary point k = (1, 0, 0)", "least_direct_gap_eV": 1.84, "band_gap_with_spin_orbit_eV": 1.78, "least_direct_gap_with_spin_orbit_eV": 1.78}, "structure": {"cell": {"a": 17.619, "b": 10.094, "c": 12.435, "beta": 91.3}, "sites": [["Rb", "4e", 0, 0.1258, 0.25], ["Rb", "4e", 0, 0.7241, 0.25], ["Rb", "8f", 0.1096, 0.2456, 0.0187], ["Re", "8f", 0.1604, 0.3433, 0.4765], ["Re", "8f", 0.2096, 0.1737, 0.6228], ["Re", "8f", 0.2114, 0.111, 0.4163], ["Se", "8f", 0.0339, 0.4634, 0.4207], ["Se", "8f", 0.0866, 0.1299, 0.5168], ["Se", "8f", 0.1502, 0.0774, 0.7978], ["Se", "8f", 0.163, 0.4035, 0.6727], ["Se", "8f", 0.1672, 0.2826, 0.2799], ["Se", "8f", 0.24, 0.4539, 0.9376]], "relaxed_in": "r²SCAN+rVV10", "starting_structure": "a calculated one from the Materials Project"}, "ground_state": {"method": "r²SCAN+rVV10", "program": "dft", "energy_above_hull_meV_per_atom": 0, "band_gap_eV": 1.3, "band_gap_with_spin_orbit_eV": 1.26, "magnetic_order": "none"}, "run_times": {"this_property": ["HSE06 single point with band energies (44 atoms, 6 k-points, bands at 4 k-points): 81 s on 32 vCPUs (AMD EPYC).", "HSE06 single point (44 atoms, 4 k-points): 28 s on 32 vCPUs (Intel Xeon).", "HSE06+SOC single point (44 atoms, 4 k-points): 6.2 min on 32 vCPUs (Intel Xeon).", "Together these used 4.3 vCPU-hours."]}}